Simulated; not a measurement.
{"formula": "BaCaAgF7", "space_group": "P2_1/c", "property": "refractive index and optical absorption", "method": {"name": "r²SCAN by independent particles, moved to HSE06's gap, without excitons, local fields, phonons or spin–orbit coupling", "program": "dft", "known_error": "We have no test on magnets, and in our tests on 54 other crystals with direct gaps over 1.2 eV, it missed the refractive index measured below the gap by 3% on average."}, "notes": ["The onsets share the error of HSE06's gap. We have no test on such magnets, and in our tests on 44 magnetic insulators of 3d metals HSE06 missed the measured gap by 0.7 eV on average.", "Coordinates of k are in the reciprocal axes of the conventional cell.", "The remaining notes are on the crystal's structure and ground state.", "r²SCAN can choose the wrong magnetic order, or give one to a crystal that really has none."], "caution": "Some of these results are doubtful; see the notes after them.", "values": {"refractive_index_at_long_wavelengths": 1.7, "electronic_permittivity": 2.89, "refractive_index_at_589_nm": 1.77, "refractive_index_at_589_nm_by_polarisation": {"at 19° from a": 1.74, "along b": 1.76, "at 20° from c": 1.81}, "birefringence_at_long_wavelengths": 0.056, "birefringence_at_589_nm": 0.076, "abbe_number": 9.6, "onset_of_direct_absorption_at_1_per_μm_eV": 2.8, "onset_above_band_gap_eV": 0.02, "onset_of_direct_absorption_at_10_per_μm_eV": 3.06, "direct_absorption_at_589_nm_per_μm": 0, "efficiency_of_an_ideal_solar_cell_0.5_μm_thick_by_direct_absorption_percent": 4.3}, "structure": {"cell": {"a": 5.693, "b": 10.957, "c": 9.591, "beta": 91.37}, "sites": [["Ag", "4e", 0.1944, 0.1558, 0.2957], ["Ba", "4e", 0.2743, 0.6525, 0.5224], ["Ca", "4e", 0.2943, 0.072, 0.6409], ["F", "4e", 0.0017, 0.1941, 0.7239], ["F", "4e", 0.0835, 0.0536, 0.1269], ["F", "4e", 0.1113, 0.6088, 0.1021], ["F", "4e", 0.2844, 0.2387, 0.4829], ["F", "4e", 0.3442, 0.4925, 0.8994], ["F", "4e", 0.4125, 0.0169, 0.8519], ["F", "4e", 0.4958, 0.2455, 0.2245]], "relaxed_in": "r²SCAN", "starting_structure": "a calculated one from the Materials Project"}, "ground_state": {"method": "r²SCAN", "program": "dft", "energy_above_hull_meV_per_atom": 48, "magnetic_order": "antiferromagnetic"}, "notes_on_the_results": {"notes": ["Every transition is moved up by 1.54 eV, which makes the least direct gap 2.79 eV, as in HSE06. That is also its band gap.", "The transition across r²SCAN's least direct gap, at the zone-boundary point k = (0.5, 0, 0), is forbidden or nearly so: its Kane energy 2|p|²/m is under 0.01 eV. No transition at that point up to 3.0 eV higher has a mean Kane energy of 1 eV.", "The polarisations' onsets lie close together: their spread, from where one reaches 1 per μm to where all do, is 0.04 eV.", "Up to 10 eV, the mean ε₂, smoothed by 0.1 eV, has peaks of 1.3 at 3.1 eV, 4.0 at 4.7 eV, 2.6 at 5.7 eV and 0.31 at 7.0 eV.", "Sunlight (AM1.5G) offers 3.2 mA/cm² above the band gap of 2.79 eV, of which a film 500 nm thick on a mirror, with no reflection at its front, absorbs 1.9. With only the radiative loss of a perfect absorber with that gap, a film's efficiency would be 4.3%. That is as uncertain as the absorption near the edge.", "The shift exceeds the gap that it corrects, so the strength of the absorption near the edge is uncertain. Where that absorption is strong, the index is uncertain too, even at long wavelengths. In a magnet one shift for all transitions is crude, and those within an ion's own shell, which colour many such crystals, are missing.", "The remaining notes are on the crystal's structure and ground state.", "The crystal's relaxation moved far from the starting structure.", "Without a U, the gap in r²SCAN of a compound with moments on an open d shell can be several times too narrow."]}, "run_times": {"this_property": ["HSE06 single point with band energies (40 atoms, 12 k-points, bands at 5 k-points, spin-polarised): 74 s on 32 vCPUs (AMD EPYC).", "r²SCAN single point with independent-particle optics (40 atoms, 72 k-points, 36-point k-mesh for the optics, 341 bands, k·p interpolation between the k-points, spin-polarised): 3.7 min on 16 vCPUs (AMD EPYC).", "r²SCAN single point with independent-particle optics (40 atoms, 72 k-points, 1 k-point for the optics, 92 empty bands, spin-polarised): 2.7 min on 16 vCPUs (AMD EPYC).", "Together these used 2.4 vCPU-hours."]}}